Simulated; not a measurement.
{"formula": "Sc2MgZn8", "space_group": "Immm", "property": "relaxed structure and formation energy", "method": {"name": "r²SCAN", "program": "dft", "known_error": "On alloys and other crystals with few anions or none in our tests, it missed measured formation enthalpies by 0.05 eV per atom and volumes by 1.5% on average. Its competing phases and elements may have used any of our builds. Put on one zero, their energies agreed within 0.13 meV per atom in nine of ten, but about one magnetic run in fifty ended in another state."}, "notes": ["A learned potential took the relaxation's first steps, and DFT finished it. No distortion of lower symmetry was looked for, except any that an order of spins or orbitals brings, so the crystal may be unstable against one.", "The hull is built from a list of measured and predicted phases of these elements, in the same method. Most of those were relaxed by a learned potential and then loosely by DFT, which in a few left the potential's cell as it was.", "In our tests the cohesive energies of 22 transition metals missed by 0.4 eV per atom on average, and a compound carries its elements' errors in proportion.", "The states at the Fermi level are averaged over about 0.1 eV.", "A label such as Zn1 counts that element's sites, in the structure's order.", "The formation energy is relative to hcp Sc (ferromagnetic in r²SCAN, unlike the real metal; the moments lower that metal by about 40 meV per Sc atom), hcp Mg and hcp Zn.", "Our list of phases has no other structure of this formula, so none was compared."], "structure": {"cell": {"a": 4.631, "b": 5.581, "c": 14.113}, "sites": [["Sc", "4i", 0, 0, 0.3097], ["Mg", "2b", 0, 0.5, 0.5], ["Zn", "4f", 0.2507, 0.5, 0], ["Zn", "4j", 0.5, 0, 0.1963], ["Zn", "8l", 0, 0.2301, 0.1297]], "relaxed_in": "r²SCAN", "before_relaxation": {"source": "a calculated one from the Alexandria database", "space_group": "Immm", "cell": {"a": 4.721, "b": 5.644, "c": 14.199}, "sites": [["Sc", "4i", 0, 0, 0.3106], ["Mg", "2b", 0, 0.5, 0.5], ["Zn", "4f", 0.2514, 0.5, 0], ["Zn", "4j", 0.5, 0, 0.1973], ["Zn", "8l", 0, 0.2312, 0.1302]]}}, "values": {"formation_energy_eV_per_atom": -0.205, "energy_above_hull_meV_per_atom": 102, "cohesive_energy_eV_per_atom": 2.16, "band_gap_eV": 0.0, "states_at_fermi_level_per_eV_per_atom": 0.37, "unenhanced_sommerfeld_coefficient_mJ_per_K2_per_mol_of_atoms": 0.87, "density_g_per_cm3": 5.8, "volume_Å3_per_atom": 16.58, "magnetic_order": "none", "dimensions_of_bonding": 3, "is_polar": false, "nearest_neighbours_Å": {"Zn–Zn": 2.31, "Mg–Zn": 2.77, "Sc–Zn": 2.79}, "neighbours": {"Sc": "12 Zn at 2.79 to 2.92 Å", "Mg": "14 Zn (2 at 2.77, 4 at 3.02 and 8 at 3.22 Å)", "Zn1": "6 Zn (1 at 2.31, 1 at 2.32 and 4 at 2.64 Å, the nearest two 180° apart), 2 Sc at 2.92 Å and 2 Mg at 3.02 Å", "Zn2": "1 Mg at 2.77 Å, 4 Sc (2 at 2.79 and 2 at 2.81 Å) and 6 Zn (4 at 2.81 and 2 at 2.88 Å)", "Zn3": "7 Zn at 2.57 to 3.01 Å, 3 Sc (1 at 2.85 and 2 at 2.89 Å) and 2 Mg at 3.22 Å"}, "shortest_distances_of_other_pairs_Å": {"Sc–Mg": 3.87, "Sc–Sc": 4.0}, "lowest_mixture_of_other_formulas": [{"formula": "ScZn3", "space_group": "Pnma", "share_of_atoms": 0.727, "formation_energy_eV_per_atom": -0.359, "structure_is_by_analogy": true}, {"formula": "MgZn2", "space_group": "P6_3/mmc", "share_of_atoms": 0.273, "formation_energy_eV_per_atom": -0.165, "structure_is_from": "the Materials Project"}], "energy_above_that_mixture_meV_per_atom": 102}, "notes_on_the_results": {"notes": ["No lower state came from starting with parallel or opposed spins."]}, "run_times": {"relaxation_and_ground_state": ["The learned potential PET-MAD, first guess at the structure, which DFT may not use (11 atoms): 15 s on 4 vCPUs (AMD EPYC).", "r²SCAN single point, 9 runs (11 atoms): from 17 s to 68 s (both of those: 200 k-points, spin-polarised, light settings) on 4 vCPUs (Intel Xeon), summing to 5.1 min.", "r²SCAN single point, 4 runs (22 atoms, spin-polarised, light settings): from 9 s (100 k-points) to 19 s (128 k-points) on 16 vCPUs, summing to 47 s.", "r²SCAN relaxation (11 atoms, 200 k-points, 5 steps): 13 s on 16 vCPUs (Intel Xeon).", "r²SCAN single point with band energies (11 atoms, 240 k-points, bands at 220 k-points): 10 s on 16 vCPUs (AMD EPYC).", "Together these used 40 vCPU-minutes."]}}